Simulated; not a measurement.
{"formula": "CoF2", "space_group": "Pa-3", "property": "lattice thermal conductivity", "of": {"temperature_K": 600}, "method": {"name": "the phonons' Boltzmann equation with three-phonon, four-phonon and isotope scattering but none by spins, and wave-like tunnelling between branches, on forces from r²SCAN+U", "program": "The DFT code, phono3py 4.13 and FourPhonon 1.3, with our own scripts for the force constants", "known_error": "In our test of r²SCAN near 300 K on 7 crystals with such strongly damped phonons, it was typically a factor of 1.4 from the measured value, and mostly too low. None of those was a metal or a magnet, or held hydrogen."}, "notes": ["The conductivity is a mean over directions, for the perfect lattice as it is at 0 K, whether or not that survives to this temperature.", "The force constants were fitted to the forces in 62 randomly displaced supercells, with Born charges found by perturbation theory with PBEsol+U, on the crystal as relaxed in that, with a U of 3.32 eV on Co.", "The strongest bonds set the cubic forces' share, which says little of a loosely held atom.", "The carriers' medians are weighted by the heat that each mode carries, and that of the free path needn't be the product of the other two. These medians follow whichever modes still carry the heat, so more scattering can raise them.", "Branches are counted from the lowest at each wavevector.", "The phonons' mesh has 729 wavevectors, and a listed mode's share of the heat is that of all its equivalent wavevectors together. The modes nearest Γ also stand for the longer waves that the mesh misses, so their shares, and those of the lowest frequencies, depend on the mesh.", "Tunnelling between branches is in the conductivity, and is left out of the shares of the heat and of the medians.", "The heat capacity and the diffusivity too are the vibrations' alone.", "Wavevectors q are in the reciprocal axes of the conventional cell.", "The remaining notes are on the crystal's structure and ground state.", "In our tests on five chlorides and bromides, the gap in r²SCAN with a U was up to 1.5 eV too narrow. We have tested no fluoride, whose gap may be several eV too narrow.", "r²SCAN+U can choose the wrong magnetic order, or give one to a crystal that really has none."], "caution": "Some of these results are doubtful; see the notes after them.", "structure": {"cell": {"a": 5.052}, "sites": [["Co", "4a", 0, 0, 0], ["F", "8c", 0.3342, 0.3342, 0.3342]], "relaxed_in": "r²SCAN+U (U = 2.3 eV on Co)", "starting_structure": "a calculated one from the Materials Cloud three-dimensional crystals database, as copied in the data set Massive Atomic Diversity"}, "values": {"conductivity_W_per_m_K": 3.0, "isotopically_pure_conductivity_W_per_m_K": 3.0, "conductivity_in_100_nm_grains_W_per_m_K": 2.7, "frequency_below_which_heat_is_carried_in_100_nm_grains_cm-1": {"50%": 94, "90%": 231}, "percent_of_heat_by_the_lowest_three_branches_in_100_nm_grains": 54, "lattice_thermal_diffusivity_mm2_per_s": 0.8, "isochoric_heat_capacity_MJ_per_m3_K": 3.7, "heat_carriers": {"median_free_path_nm": 5.1, "median_speed_km_per_s": 2.9, "median_lifetime_ps": 1.6, "percent_of_heat_capacity_that_carries_half_the_heat": 1.5}, "frequency_below_which_heat_is_carried_cm-1": {"50%": 79, "90%": 219}, "percent_of_heat_by_frequency_cm-1": {"0 to 50": 29, "50 to 100": 31, "100 to 150": 18, "150 to 200": 11, "200 to 250": 5, "250 to 300": 3, "over 300": 4}, "percent_of_heat_by_branch": {"1": 20, "2": 19, "3": 21, "4": 4, "5": 4, "6": 6, "7 to 36": 27}, "modes_that_carry_the_most_heat": [{"branch": 3, "at": "q = (1/9, 0, 0)", "equivalent_wavevectors": 6, "frequency_cm-1": 46, "speed_km_per_s": 6.2, "lifetime_ps": 11, "percent_of_heat": 8.9}, {"branch": 3, "at": "q = (1/9, 1/9, 0)", "equivalent_wavevectors": 12, "frequency_cm-1": 63, "speed_km_per_s": 5.8, "lifetime_ps": 4.8, "percent_of_heat": 5.8}, {"branch": 1, "at": "q = (1/9, 1/9, 0)", "equivalent_wavevectors": 12, "frequency_cm-1": 33, "speed_km_per_s": 3.0, "lifetime_ps": 15, "percent_of_heat": 5.2}, {"branch": 2, "at": "q = (1/9, 0, 0)", "equivalent_wavevectors": 6, "frequency_cm-1": 23, "speed_km_per_s": 3.2, "lifetime_ps": 15, "percent_of_heat": 3.1}, {"branch": 1, "at": "q = (1/9, 0, 0)", "equivalent_wavevectors": 6, "frequency_cm-1": 23, "speed_km_per_s": 3.0, "lifetime_ps": 15, "percent_of_heat": 2.9}, {"branch": 2, "at": "q = (1/9, 1/9, 0)", "equivalent_wavevectors": 12, "frequency_cm-1": 33, "speed_km_per_s": 3.1, "lifetime_ps": 7.4, "percent_of_heat": 2.7}, {"branch": 2, "at": "q = (2/9, 1/9, 1/9)", "equivalent_wavevectors": 24, "frequency_cm-1": 56, "speed_km_per_s": 3.0, "lifetime_ps": 3.8, "percent_of_heat": 1.9}, {"branch": 3, "at": "q = (1/9, 1/9, 1/9)", "equivalent_wavevectors": 8, "frequency_cm-1": 77, "speed_km_per_s": 5.7, "lifetime_ps": 2.3, "percent_of_heat": 1.6}], "heat_capacity_weighted_anharmonic_linewidth_percent_of_frequency": 6.9, "cubic_forces_at_classical_thermal_displacements_percent_of_harmonic": 28, "four_phonon_percent_of_heat_carrying_phonons_scattering": 13, "tunnelling_percent_of_conductivity": 23}, "ground_state": {"method": "r²SCAN+U", "program": "dft", "energy_above_hull_meV_per_atom": 25, "magnetic_order": "antiferromagnetic"}, "notes_on_the_results": {"notes": ["The forces are those of the antiferromagnetic state that was calculated, at 0 K. Its spins or orbitals then have less symmetry than the crystal, so the fit averages the force constants over their domains, and misses the harmonic forces by 0.2%. Heat that the spins carry is left out, and so is their scattering of phonons. That scattering would lower the lattice's part, above all where the spins are disordered. In our test at 300 K, MnF₂, MnO and MnTe, and NiO and Fe₂O₃ with a U, came out at 0.7 to 1.4 times their measured conductivities, but Cr₂O₃ at 3.4 times.", "The conductivity would be 12% higher without four-phonon scattering, and unchanged in the relaxation-time approximation.", "Our own correction for the longest sound waves, which phono3py's mesh samples poorly, gives 9% of the conductivity.", "The grains' walls are taken to scatter every phonon. The conductivity in grains includes 0.69 W/(m K) of tunnelling, which was calculated again with the walls' scattering added to the modes' widths.", "Tunnelling isn't calculated again for the mean values without four-phonon scattering and with one isotope of each element, but is held at 0.69 W/(m K).", "By the fitted force constants, the lowest optical mode at Γ is 81 cm⁻¹, with 53% of its kinetic energy on Co and 47% on F; and the lowest mode of the waves that double the cell, at X, is 82 cm⁻¹, moving the atoms mostly across the wavevector, with 64% of its kinetic energy on Co and 36% on F. A mode can be low because its atoms are heavy, so these shares needn't show which atom is held most loosely.", "At 600 K its phonons are strongly damped. Heat then also shifts their frequencies, which is left out, and can change the value by a third or more.", "A separate calculation of its harmonic spectrum, by frozen waves, found no imaginary mode at its own wavevectors.", "The remaining notes are on the crystal's structure and ground state.", "The crystal lies 25 meV per atom above another structure of this formula, a measured one (COD 2103614) in space group P4_2/mnm."]}, "run_times": {"this_property": ["Drawing of randomly displaced supercells: 1 s on 4 vCPUs (Intel Xeon).", "r²SCAN+U single point, 54 runs (spin-polarised): from 15 s (36 atoms, 12 k-points) to 51 s (60 atoms, 12 k-points) on 16 vCPUs (AMD EPYC), summing to 25 min.", "r²SCAN+U single point, 12 runs (spin-polarised): from 38 s (36 atoms, 2×2×2 k-mesh) to 53 s (36 atoms, 9 k-points) on 4 vCPUs (AMD EPYC), summing to 8.7 min.", "PBEsol+U single point, 5 runs (12 atoms, spin-polarised): from 8 s (36 k-points, light settings) to 33 s (288 k-points) on 4 vCPUs (AMD EPYC), summing to 89 s.", "PBEsol+U search for the lowest filling of the orbitals, 2 runs (12 atoms, 3×3×3 k-mesh, spin-polarised, light settings): 8 to 54 s each on 4 vCPUs (AMD EPYC).", "PBEsol+U relaxation (12 atoms, 5×5×5 k-mesh, spin-polarised, 5 steps): 12 s on 16 vCPUs (AMD EPYC).", "PBEsol+U single point with band energies, 2 runs (12 atoms, 288 k-points, spin-polarised): 11 s (bands at 25 k-points) and 15 s (bands at 167 k-points) on 16 vCPUs (AMD EPYC).", "PBEsol+U DFPT permittivity and Born charges with their ground state (12 atoms, 96 k-points, further k-points of its own for the field's response, spin-polarised): 98 s on 16 vCPUs (AMD EPYC).", "phono3py and FourPhonon, phonon Boltzmann transport with three-phonon scattering and randomly sampled four-phonon processes, after a fit of force constants to given forces (12 atoms, 729 three-phonon q-points): 2.0 min on 16 vCPUs (AMD EPYC).", "Together these used 8.6 vCPU-hours."]}}